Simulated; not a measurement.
{"material": "amorphous Nb₀.₆Ta₀.₄O₁.₈₂N₀.₄₅ on InAs", "family": "amorphous insulators on silicon, germanium and other cubic channels", "design": {"channel": "InAs", "host": "Nb", "guest": "Ta", "share": 0.4, "nitrogen": 0.2}, "what": "one periodic stack of amorphous Nb₀.₆Ta₀.₄O₁.₈₂N₀.₄₅ and InAs(001), with two interfaces", "formula": "In48Nb27Ta18As40N23O90", "method": "A stack is periodic, with two abrupt interfaces on InAs(001), and has no native oxide, interlayer, hydrogen or fixed charge. Both of the channel's faces end in In. The insulator has just enough extra anions to take the electrons of the faces' cut bonds. The insulator was melted and quenched between the faces by the learned potential PET-MAD, with every mass set to 25 u, under restraints that keep the channel whole, its back bonds free of anions, the anions apart and the film unpolarised. Then r²SCAN relaxed it for up to about eight steps at one k-point, with the channel's inner planes held, and lined up the two sides by the potentials at their atoms. The insulator's edges are medians over 6 cells of the glass alone, which PET-MAD quenched and r²SCAN relaxed. They are from PBE0 with 1/ε∞ of exact exchange, in one snapshot of PET-MAD's zero-point and 300 K vibrations. The channel's edges are HSE06's at r²SCAN's lattice, with the valence edge raised as spin–orbit coupling raises r²SCAN's. The code is our DFT code, but for the channel's lattice and spin–orbit shift and the glass's ε∞, which are VASP's.", "check_against_measurements": {"summary": "This method failed its check, against internal photoemission from one group on 12 channels and photoemission from seven groups on silicon. Between channels, a change in the insulator's conduction edge over the channel's valence edge was 0.68 eV off (root mean square), where 0.5 was allowed and predicting no change gives 0.70. A change of insulator was 0.69 eV off for electrons, against 0.64, and 0.87 for holes, against 0.92. Without silica, both were about twice as far off as predicting no change. Against internal photoemission, the conduction edges of insulators other than silica lay 0.5 eV too low on silicon, on average, and 0.5 eV too high on germanium. Barriers for holes were 0.7 eV too high on average, and Al₂O₃'s and HfO₂'s on silicon 0.9 to 2.3 eV too high. Nine of the alloy channels weren't compared, SiGe among them. The channel's gap, which the barrier for electrons subtracts, is unchecked, as are the density, the permittivity and the bonds.", "properties": {}}, "caveats": ["The potential feels no long-range field, and it sets where the ions near the interface end up, and so the interface's dipole. Melting eight pairs again in r²SCAN moved their mean barriers by up to 0.7 eV, and the standard errors leave that out.", "A stack has a gap if r²SCAN gives it over 0.3 eV at its one k-point. The others are averaged in, and the mean is unsound if they are the majority.", "By our own rule, a cell is partly crystallised if its cations' strongest Bragg peak is over half a perfect crystal's. Glassy ones have 0.15 to 0.4 of it, and some lie between.", "The hybrid's gaps of these glasses can miss those of real films by about 2 eV either way. Silica's is 9.9 eV against a measured 8.9 (Afanas'ev and Stesmans, 2000)."], "this_stack": {"electron_barrier_ev": 1.818, "hole_barrier_ev": 2.015, "r2scan_gap_at_one_k_point_ev": 1.262}, "mean_of_all_stacks": {"electron_barrier_ev": 1.779, "hole_barrier_ev": 2.054, "percent_with_a_gap": 90.0}, "partly_crystallised": false, "strongest_bragg_peak_of_the_cations": 0.192, "mean_atom_of_the_channel_faces": {"bonds_to_insulator_anions": 2.5, "bonds_to_insulator_cations": 0.125, "bonds_along_the_face": 0.0, "share_with_under_four_bonds": 0.0}, "largest_force_left_ev_angstrom": 0.138, "quench_ps": 14.1, "structure_from_learned_potential": {"lattice_angstrom": [[12.219, 0.0, 0.0], [0.0, 12.219, 0.0], [0.0, 0.0, 34.903]], "sites_fractional": [["In", 0.959, 0.9847, 0.4481], ["In", 0.2764, 0.2908, 0.425], ["In", 0.9781, 0.4811, 0.435], ["In", 0.2585, 0.7702, 0.4492], ["In", 0.4882, 0.9863, 0.4251], ["In", 0.7637, 0.278, 0.436], ["In", 0.5031, 0.5271, 0.4312], ["In", 0.7452, 0.7347, 0.4443], ["As", 0.1239, 0.3911, 0.3882], ["As", 0.3687, 0.1278, 0.3892], ["As", 0.1204, 0.8846, 0.4014], ["As", 0.3603, 0.6424, 0.3941], ["As", 0.6217, 0.3828, 0.3933], ["As", 0.8769, 0.1301, 0.3965], ["As", 0.6383, 0.8681, 0.3924], ["As", 0.8688, 0.6244, 0.3928], ["In", 0.0011, 0.249, 0.3496], ["In", 0.2386, 0.9922, 0.3504], ["In", 0.0047, 0.7545, 0.3534], ["In", 0.2564, 0.5112, 0.3474], ["In", 0.5035, 0.2518, 0.349], ["In", 0.7531, 0.0047, 0.3502], ["In", 0.5015, 0.7521, 0.3501], ["In", 0.7506, 0.5009, 0.3485], ["As", 0.125, 0.125, 0.3063], ["As", 0.375, 0.375, 0.3063], ["As", 0.125, 0.625, 0.3063], ["As", 0.375, 0.875, 0.3063], ["As", 0.625, 0.125, 0.3063], ["As", 0.875, 0.375, 0.3063], ["As", 0.625, 0.625, 0.3063], ["As", 0.875, 0.875, 0.3063], ["In", 0.0, 0.0, 0.2626], ["In", 0.25, 0.25, 0.2626], ["In", 0.0, 0.5, 0.2626], ["In", 0.25, 0.75, 0.2626], ["In", 0.5, 0.0, 0.2626], ["In", 0.75, 0.25, 0.2626], ["In", 0.5, 0.5, 0.2626], ["In", 0.75, 0.75, 0.2626], ["As", 0.125, 0.375, 0.2188], ["As", 0.375, 0.125, 0.2188], ["As", 0.125, 0.875, 0.2188], ["As", 0.375, 0.625, 0.2188], ["As", 0.625, 0.375, 0.2188], ["As", 0.875, 0.125, 0.2188], ["As", 0.625, 0.875, 0.2188], ["As", 0.875, 0.625, 0.2188], ["In", 0.0, 0.25, 0.175], ["In", 0.25, 0.0, 0.175], ["In", 0.0, 0.75, 0.175], ["In", 0.25, 0.5, 0.175], ["In", 0.5, 0.25, 0.175], ["In", 0.75, 0.0, 0.175], ["In", 0.5, 0.75, 0.175], ["In", 0.75, 0.5, 0.175], ["As", 0.125, 0.125, 0.1313], ["As", 0.375, 0.375, 0.1313], ["As", 0.125, 0.625, 0.1313], ["As", 0.375, 0.875, 0.1313], ["As", 0.625, 0.125, 0.1313], ["As", 0.875, 0.375, 0.1313], ["As", 0.625, 0.625, 0.1313], ["As", 0.875, 0.875, 0.1313], ["In", 0.0006, 0.9976, 0.087], ["In", 0.2536, 0.2455, 0.0902], ["In", 0.9902, 0.5107, 0.0868], ["In", 0.2464, 0.7544, 0.0884], ["In", 0.4965, 0.0026, 0.087], ["In", 0.7352, 0.2639, 0.0892], ["In", 0.5035, 0.5016, 0.0846], ["In", 0.7564, 0.7429, 0.0862], ["As", 0.1225, 0.3689, 0.0521], ["As", 0.3787, 0.1412, 0.0416], ["As", 0.1282, 0.8754, 0.0418], ["As", 0.3799, 0.6418, 0.0436], ["As", 0.6204, 0.3738, 0.036], ["As", 0.8665, 0.1376, 0.0506], ["As", 0.6145, 0.8627, 0.045], ["As", 0.8893, 0.6432, 0.0379], ["In", 0.9928, 0.2557, 0.0062], ["In", 0.2812, 0.9883, 0.0018], ["In", 0.0678, 0.7503, 0.978], ["In", 0.2436, 0.5037, 0.0135], ["In", 0.4669, 0.2758, 0.9867], ["In", 0.7137, 0.0306, 0.0167], ["In", 0.4805, 0.7715, 0.9921], ["In", 0.7849, 0.4841, 0.0026], ["Ta", 0.5679, 0.3393, 0.7081], ["O", 0.1652, 0.3864, 0.9577], ["O", 0.9899, 0.4146, 0.9025], ["N", 0.2611, 0.0966, 0.8482], ["O", 0.9712, 0.5763, 0.4859], ["Nb", 0.3521, 0.163, 0.6743], ["O", 0.5817, 0.7027, 0.8741], ["Nb", 0.5388, 0.0186, 0.9392], ["O", 0.0107, 0.5569, 0.849], ["O", 0.5241, 0.3031, 0.5102], ["Nb", 0.9785, 0.7332, 0.4972], ["O", 0.1778, 0.0128, 0.7776], ["O", 0.4889, 0.8429, 0.8063], ["Nb", 0.4334, 0.9466, 0.7179], ["Nb", 0.1051, 0.4212, 0.8614], ["Ta", 0.1647, 0.6457, 0.6169], ["N", 0.235, 0.2764, 0.4843], ["O", 0.6069, 0.4801, 0.73], ["Nb", 0.6651, 0.8185, 0.6586], ["Nb", 0.2454, 0.1346, 0.7579], ["N", 0.2872, 0.679, 0.584], ["O", 0.5375, 0.3025, 0.5882], ["Nb", 0.9534, 0.1477, 0.8557], ["Ta", 0.2854, 0.5976, 0.7128], ["O", 0.979, 0.8832, 0.9434], ["Nb", 0.5715, 0.4368, 0.6136], ["O", 0.8888, 0.8804, 0.7751], ["O", 0.3486, 0.4765, 0.5318], ["O", 0.999, 0.326, 0.4662], ["O", 0.0267, 0.3972, 0.7403], ["O", 0.0481, 0.1031, 0.981], ["O", 0.127, 0.5913, 0.9811], ["O", 0.7395, 0.2387, 0.4934], ["O", 0.9607, 0.1068, 0.71], ["O", 0.3815, 0.8235, 0.7405], ["N", 0.3617, 0.9925, 0.6706], ["O", 0.813, 0.0216, 0.4819], ["O", 0.0954, 0.2177, 0.7616], ["O", 0.4088, 0.8646, 0.4601], ["O", 0.288, 0.2684, 0.7787], ["Nb", 0.421, 0.6703, 0.8937], ["O", 0.7785, 0.6534, 0.5032], ["N", 0.5644, 0.9274, 0.6896], ["N", 0.9216, 0.7893, 0.8632], ["O", 0.3924, 0.0766, 0.7455], ["O", 0.6166, 0.8823, 0.4958], ["O", 0.2636, 0.8503, 0.814], ["O", 0.987, 0.6313, 0.9306], ["N", 0.1152, 0.508, 0.598], ["O", 0.7778, 0.5931, 0.881], ["Ta", 0.3924, 0.6245, 0.5518], ["O", 0.6926, 0.0253, 0.7614], ["O", 0.7218, 0.4296, 0.6219], ["Nb", 0.8121, 0.511, 0.5092], ["O", 0.2193, 0.2982, 0.8888], ["N", 0.7205, 0.8465, 0.8207], ["N", 0.9334, 0.4064, 0.9813], ["Nb", 0.9236, 0.84, 0.599], ["O", 0.7597, 0.2449, 0.5835], ["O", 0.0197, 0.0068, 0.8336], ["O", 0.5759, 0.0919, 0.9847], ["N", 0.4128, 0.9174, 0.9655], ["N", 0.8192, 0.1316, 0.6425], ["Nb", 0.6585, 0.2717, 0.5357], ["Ta", 0.2999, 0.1601, 0.8985], ["Nb", 0.0378, 0.4739, 0.9495], ["N", 0.5801, 0.6629, 0.4603], ["O", 0.4237, 0.0287, 0.5878], ["Nb", 0.5716, 0.6317, 0.7291], ["O", 0.854, 0.9811, 0.5758], ["O", 0.3984, 0.3975, 0.4546], ["O", 0.0654, 0.2913, 0.5475], ["N", 0.3963, 0.2686, 0.9283], ["O", 0.527, 0.6852, 0.942], ["O", 0.6316, 0.9132, 0.923], ["Ta", 0.0865, 0.2393, 0.4959], ["O", 0.811, 0.4393, 0.4612], ["O", 0.6978, 0.5294, 0.9535], ["O", 0.42, 0.0446, 0.9032], ["N", 0.6463, 0.1053, 0.546], ["O", 0.6141, 0.2514, 0.7503], ["Nb", 0.3072, 0.4037, 0.9266], ["O", 0.052, 0.097, 0.4827], ["O", 0.6684, 0.2844, 0.6742], ["Nb", 0.9239, 0.6412, 0.8803], ["O", 0.4985, 0.1415, 0.6435], ["O", 0.7971, 0.9921, 0.967], ["Ta", 0.7515, 0.8825, 0.751], ["Ta", 0.6775, 0.6465, 0.9216], ["N", 0.3024, 0.2153, 0.6271], ["O", 0.5121, 0.726, 0.5442], ["N", 0.2368, 0.0662, 0.937], ["Nb", 0.4162, 0.1837, 0.593], ["O", 0.8234, 0.0809, 0.8223], ["Nb", 0.1692, 0.3736, 0.7653], ["Ta", 0.3592, 0.7442, 0.7935], ["O", 0.3529, 0.236, 0.5474], ["O", 0.5384, 0.83, 0.6236], ["N", 0.7724, 0.7525, 0.9404], ["N", 0.6366, 0.6895, 0.6797], ["Nb", 0.8619, 0.8991, 0.8315], ["O", 0.9118, 0.4878, 0.5517], ["O", 0.498, 0.5439, 0.5856], ["O", 0.4853, 0.6515, 0.7725], ["Ta", 0.0152, 0.4096, 0.5792], ["O", 0.6516, 0.9997, 0.6198], ["Nb", 0.8238, 0.8943, 0.9299], ["Ta", 0.1796, 0.9753, 0.8338], ["Ta", 0.8864, 0.021, 0.6747], ["Ta", 0.5057, 0.7653, 0.4911], ["O", 0.0444, 0.7495, 0.6129], ["Nb", 0.8046, 0.294, 0.6425], ["O", 0.2571, 0.6654, 0.7606], ["O", 0.6005, 0.0044, 0.8521], ["O", 0.4294, 0.8457, 0.8831], ["N", 0.8438, 0.2466, 0.7692], ["O", 0.8088, 0.981, 0.8826], ["O", 0.6753, 0.749, 0.7493], ["N", 0.1621, 0.4433, 0.8107], ["Ta", 0.0849, 0.0136, 0.9413], ["O", 0.3714, 0.6661, 0.8414], ["N", 0.2055, 0.6351, 0.6694], ["O", 0.5128, 0.4314, 0.6608], ["N", 0.7904, 0.9088, 0.6969], ["O", 0.429, 0.2756, 0.7032], ["O", 0.4338, 0.6146, 0.7012], ["O", 0.0225, 0.0963, 0.9013], ["N", 0.9033, 0.817, 0.4614], ["Ta", 0.7026, 0.1167, 0.8694], ["O", 0.1927, 0.499, 0.8949], ["O", 0.1808, 0.8797, 0.9587], ["O", 0.973, 0.9463, 0.6391], ["O", 0.3089, 0.7339, 0.9233], ["O", 0.0305, 0.269, 0.8437], ["O", 0.4029, 0.5189, 0.905], ["Nb", 0.7169, 0.1709, 0.7815], ["O", 0.2209, 0.1568, 0.7047], ["Nb", 0.5804, 0.8521, 0.8469], ["O", 0.255, 0.4529, 0.7272], ["O", 0.3633, 0.4273, 0.9781], ["O", 0.1815, 0.9078, 0.8849], ["O", 0.8814, 0.3084, 0.6886], ["O", 0.6563, 0.2139, 0.8297], ["Nb", 0.7481, 0.0794, 0.5907], ["Nb", 0.6726, 0.0287, 0.4969], ["O", 0.9405, 0.7908, 0.5475], ["O", 0.3619, 0.6849, 0.4982], ["O", 0.6999, 0.4303, 0.535], ["O", 0.7978, 0.7924, 0.6216], ["Nb", 0.3157, 0.8968, 0.9171], ["O", 0.6205, 0.1418, 0.9127], ["O", 0.5881, 0.0896, 0.459], ["Ta", 0.9579, 0.2581, 0.7343], ["Ta", 0.3705, 0.3449, 0.5068], ["Ta", 0.4923, 0.9744, 0.6356], ["O", 0.1238, 0.7605, 0.4878], ["O", 0.9395, 0.3481, 0.6194], ["O", 0.8324, 0.2026, 0.8828]]}, "structure_after_r2scan": {"lattice_angstrom": [[12.219, 0.0, 0.0], [0.0, 12.219, 0.0], [0.0, 0.0, 34.903]], "sites_fractional": [["In", 0.9608, 0.9782, 0.4517], ["In", 0.2842, 0.2799, 0.4275], ["In", 0.9897, 0.4658, 0.4352], ["In", 0.2611, 0.7714, 0.4444], ["In", 0.4906, 0.9737, 0.4279], ["In", 0.7623, 0.2703, 0.438], ["In", 0.5094, 0.5229, 0.4339], ["In", 0.7548, 0.7218, 0.4466], ["As", 0.133, 0.3786, 0.3888], ["As", 0.3747, 0.1185, 0.3906], ["As", 0.1188, 0.8854, 0.4006], ["As", 0.3651, 0.635, 0.395], ["As", 0.6239, 0.3785, 0.3945], ["As", 0.8784, 0.1249, 0.3989], ["As", 0.6436, 0.8608, 0.3944], ["As", 0.8759, 0.6137, 0.3943], ["In", 0.9979, 0.2445, 0.3504], ["In", 0.2392, 0.9931, 0.3503], ["In", 0.0028, 0.752, 0.3538], ["In", 0.2555, 0.509, 0.3479], ["In", 0.5026, 0.2494, 0.3498], ["In", 0.7518, 0.0031, 0.3516], ["In", 0.5027, 0.7515, 0.351], ["In", 0.7503, 0.4997, 0.3494], ["As", 0.125, 0.125, 0.3063], ["As", 0.375, 0.375, 0.3063], ["As", 0.125, 0.625, 0.3063], ["As", 0.375, 0.875, 0.3063], ["As", 0.625, 0.125, 0.3063], ["As", 0.875, 0.375, 0.3063], ["As", 0.625, 0.625, 0.3063], ["As", 0.875, 0.875, 0.3063], ["In", 0.0, 0.0, 0.2626], ["In", 0.25, 0.25, 0.2626], ["In", 0.0, 0.5, 0.2626], ["In", 0.25, 0.75, 0.2626], ["In", 0.5, 0.0, 0.2626], ["In", 0.75, 0.25, 0.2626], ["In", 0.5, 0.5, 0.2626], ["In", 0.75, 0.75, 0.2626], ["As", 0.125, 0.375, 0.2188], ["As", 0.375, 0.125, 0.2188], ["As", 0.125, 0.875, 0.2188], ["As", 0.375, 0.625, 0.2188], ["As", 0.625, 0.375, 0.2188], ["As", 0.875, 0.125, 0.2188], ["As", 0.625, 0.875, 0.2188], ["As", 0.875, 0.625, 0.2188], ["In", 0.0, 0.25, 0.175], ["In", 0.25, 0.0, 0.175], ["In", 0.0, 0.75, 0.175], ["In", 0.25, 0.5, 0.175], ["In", 0.5, 0.25, 0.175], ["In", 0.75, 0.0, 0.175], ["In", 0.5, 0.75, 0.175], ["In", 0.75, 0.5, 0.175], ["As", 0.125, 0.125, 0.1313], ["As", 0.375, 0.375, 0.1313], ["As", 0.125, 0.625, 0.1313], ["As", 0.375, 0.875, 0.1313], ["As", 0.625, 0.125, 0.1313], ["As", 0.875, 0.375, 0.1313], ["As", 0.625, 0.625, 0.1313], ["As", 0.875, 0.875, 0.1313], ["In", 0.0018, 0.9964, 0.087], ["In", 0.254, 0.2448, 0.0898], ["In", 0.9925, 0.5085, 0.0862], ["In", 0.2476, 0.753, 0.0876], ["In", 0.4967, 0.0016, 0.0868], ["In", 0.7365, 0.2629, 0.0888], ["In", 0.5042, 0.5002, 0.0846], ["In", 0.7575, 0.7424, 0.0856], ["As", 0.1211, 0.3641, 0.051], ["As", 0.3782, 0.1375, 0.0415], ["As", 0.1262, 0.8727, 0.0415], ["As", 0.3804, 0.6379, 0.0427], ["As", 0.6208, 0.3722, 0.0359], ["As", 0.8677, 0.1356, 0.0504], ["As", 0.6148, 0.8625, 0.0445], ["As", 0.8919, 0.6421, 0.0372], ["In", 0.9935, 0.2485, 0.0045], ["In", 0.2802, 0.9843, 0.0011], ["In", 0.0665, 0.7433, 0.9785], ["In", 0.2443, 0.4977, 0.0126], ["In", 0.4699, 0.2684, 0.9876], ["In", 0.7134, 0.0309, 0.016], ["In", 0.4843, 0.7676, 0.9918], ["In", 0.7872, 0.48, 0.0026], ["Ta", 0.5755, 0.3157, 0.7071], ["O", 0.1683, 0.3832, 0.9569], ["O", 0.9981, 0.4032, 0.9017], ["N", 0.2602, 0.0859, 0.8485], ["O", 0.9877, 0.5672, 0.4848], ["Nb", 0.3695, 0.1299, 0.6688], ["O", 0.5866, 0.6884, 0.8739], ["Nb", 0.5372, 0.014, 0.9401], ["O", 0.0173, 0.5322, 0.845], ["O", 0.5467, 0.3138, 0.5129], ["Nb", 0.9943, 0.7228, 0.4971], ["O", 0.1887, 0.0003, 0.7764], ["O", 0.4899, 0.8229, 0.8008], ["Nb", 0.4292, 0.9063, 0.7137], ["Nb", 0.1141, 0.4009, 0.86], ["Ta", 0.1831, 0.6294, 0.6219], ["N", 0.2528, 0.2567, 0.4866], ["O", 0.6071, 0.4566, 0.7306], ["Nb", 0.6851, 0.7838, 0.6576], ["Nb", 0.2601, 0.1156, 0.7531], ["N", 0.3059, 0.659, 0.5888], ["O", 0.5558, 0.2792, 0.5895], ["Nb", 0.9567, 0.1296, 0.8545], ["Ta", 0.3084, 0.6095, 0.7175], ["O", 0.9788, 0.872, 0.9428], ["Nb", 0.5838, 0.4144, 0.6158], ["O", 0.8887, 0.8597, 0.7731], ["O", 0.359, 0.4559, 0.536], ["O", 0.0235, 0.3222, 0.472], ["O", 0.0413, 0.3787, 0.7383], ["O", 0.0488, 0.0927, 0.98], ["O", 0.126, 0.5847, 0.9809], ["O", 0.739, 0.2112, 0.494], ["O", 0.9673, 0.0845, 0.7114], ["O", 0.3607, 0.7794, 0.7321], ["N", 0.3703, 0.9583, 0.6658], ["O", 0.81, 0.0033, 0.4835], ["O", 0.1141, 0.1998, 0.7564], ["O", 0.4093, 0.8505, 0.4621], ["O", 0.3073, 0.2518, 0.7705], ["Nb", 0.4276, 0.6575, 0.8963], ["O", 0.7924, 0.6313, 0.5067], ["N", 0.5665, 0.8863, 0.69], ["N", 0.9346, 0.7663, 0.857], ["O", 0.4005, 0.0391, 0.7417], ["O", 0.6081, 0.8797, 0.4994], ["O", 0.272, 0.8389, 0.8148], ["O", 0.9928, 0.619, 0.9273], ["N", 0.1379, 0.4857, 0.6075], ["O", 0.7861, 0.584, 0.881], ["Ta", 0.4084, 0.6053, 0.5548], ["O", 0.7014, 0.0063, 0.7595], ["O", 0.7351, 0.4114, 0.6238], ["Nb", 0.8421, 0.4947, 0.5111], ["O", 0.2211, 0.284, 0.8891], ["N", 0.7227, 0.8264, 0.8196], ["N", 0.9334, 0.4005, 0.9807], ["Nb", 0.9415, 0.8197, 0.5999], ["O", 0.7755, 0.2223, 0.586], ["O", 0.0238, 0.9897, 0.8324], ["O", 0.5749, 0.0966, 0.9838], ["N", 0.4128, 0.9126, 0.9658], ["N", 0.8263, 0.1079, 0.6443], ["Nb", 0.6732, 0.2594, 0.5386], ["Ta", 0.3024, 0.1472, 0.8993], ["Nb", 0.038, 0.467, 0.9487], ["N", 0.5904, 0.6581, 0.462], ["O", 0.4428, 0.9903, 0.5858], ["Nb", 0.576, 0.6088, 0.7272], ["O", 0.8672, 0.9626, 0.5778], ["O", 0.4082, 0.3874, 0.4565], ["O", 0.0932, 0.2775, 0.5521], ["N", 0.3966, 0.2546, 0.9294], ["O", 0.5336, 0.6786, 0.9421], ["O", 0.6371, 0.9099, 0.9314], ["Ta", 0.1037, 0.2265, 0.5], ["O", 0.829, 0.4209, 0.4631], ["O", 0.7, 0.5191, 0.9527], ["O", 0.4199, 0.0307, 0.9019], ["N", 0.6482, 0.0929, 0.5501], ["O", 0.6291, 0.231, 0.749], ["Nb", 0.3096, 0.3923, 0.9264], ["O", 0.0572, 0.0874, 0.4864], ["O", 0.6758, 0.2656, 0.6725], ["Nb", 0.9348, 0.6206, 0.8765], ["O", 0.5178, 0.1026, 0.6418], ["O", 0.807, 0.9906, 0.969], ["Ta", 0.7515, 0.8604, 0.7495], ["Ta", 0.6852, 0.6367, 0.9211], ["N", 0.3275, 0.1819, 0.621], ["O", 0.5245, 0.7099, 0.5466], ["N", 0.239, 0.0555, 0.938], ["Nb", 0.4444, 0.1469, 0.5885], ["O", 0.8262, 0.0559, 0.8221], ["Nb", 0.1877, 0.3611, 0.7609], ["Ta", 0.3559, 0.7209, 0.7962], ["O", 0.3887, 0.2042, 0.5429], ["O", 0.5581, 0.7917, 0.6234], ["N", 0.7755, 0.7425, 0.9431], ["N", 0.6652, 0.6551, 0.6797], ["Nb", 0.8674, 0.8781, 0.8293], ["O", 0.9489, 0.481, 0.5528], ["O", 0.5188, 0.5214, 0.586], ["O", 0.472, 0.6274, 0.7676], ["Ta", 0.039, 0.3945, 0.5832], ["O", 0.668, 0.9638, 0.6201], ["Nb", 0.8206, 0.8866, 0.9328], ["Ta", 0.1847, 0.9645, 0.832], ["Ta", 0.8954, 0.9981, 0.6759], ["Ta", 0.509, 0.7529, 0.4941], ["O", 0.0613, 0.7281, 0.6146], ["Nb", 0.8167, 0.2751, 0.6419], ["O", 0.2471, 0.6472, 0.7685], ["O", 0.6015, 0.9781, 0.8537], ["O", 0.4337, 0.8307, 0.8829], ["N", 0.8604, 0.2243, 0.7712], ["O", 0.808, 0.9544, 0.8825], ["O", 0.6697, 0.7289, 0.7502], ["N", 0.1739, 0.4124, 0.8093], ["Ta", 0.0861, 0.0005, 0.9411], ["O", 0.377, 0.6481, 0.8432], ["N", 0.2219, 0.6347, 0.6748], ["O", 0.5169, 0.4115, 0.6617], ["N", 0.7965, 0.8833, 0.696], ["O", 0.443, 0.2406, 0.6994], ["O", 0.4525, 0.6055, 0.6946], ["O", 0.025, 0.079, 0.9003], ["N", 0.9119, 0.8058, 0.4633], ["Ta", 0.7039, 0.0933, 0.8683], ["O", 0.2055, 0.4842, 0.8912], ["O", 0.1825, 0.8677, 0.9577], ["O", 0.9848, 0.9254, 0.6408], ["O", 0.3162, 0.7217, 0.9256], ["O", 0.0323, 0.2522, 0.8435], ["O", 0.411, 0.507, 0.9067], ["Nb", 0.7293, 0.1506, 0.7804], ["O", 0.2377, 0.1285, 0.6995], ["Nb", 0.5807, 0.829, 0.8425], ["O", 0.2758, 0.4598, 0.7299], ["O", 0.3641, 0.4182, 0.9779], ["O", 0.1897, 0.8966, 0.8844], ["O", 0.89, 0.2852, 0.6892], ["O", 0.6615, 0.1884, 0.8279], ["Nb", 0.7585, 0.0562, 0.5928], ["Nb", 0.6709, 0.0232, 0.4986], ["O", 0.9602, 0.7774, 0.5483], ["O", 0.3751, 0.663, 0.5021], ["O", 0.7402, 0.4041, 0.5385], ["O", 0.8172, 0.7638, 0.6209], ["Nb", 0.3186, 0.8843, 0.9163], ["O", 0.6185, 0.1304, 0.9097], ["O", 0.5807, 0.083, 0.4619], ["Ta", 0.9708, 0.2388, 0.7341], ["Ta", 0.3887, 0.3313, 0.5081], ["Ta", 0.5077, 0.9361, 0.6338], ["O", 0.1363, 0.7571, 0.4859], ["O", 0.9511, 0.3291, 0.6199], ["O", 0.8345, 0.1779, 0.8823]]}, "definitions": "The barrier for holes is the channel's valence edge less the insulator's, and that for electrons is the insulator's conduction edge less the channel's. By our own rule, the glass's valence edge passes over one filled level for every 20 anions, which in oxides usually puts it 0.2 to 0.7 eV under the highest, and with nitrogen can put it further. Its conduction edge passes over up to as many empty levels that are spread over fewer than ten atoms.", "run_times": ["r²SCAN and HSE06 on the channel's crystal in our DFT code (8 atoms): 52 s on 16 vCPUs (AMD EPYC).", "melt, quench and vibrations of the glass with PET-MAD, 6 runs (98 atoms): 921 to 2,043 s each on 4 vCPUs (AMD EPYC, Intel Xeon).", "r²SCAN relaxation of the glass in our DFT code, 6 runs (98 atoms): 343 to 698 s each on 16 vCPUs (AMD EPYC, Intel Xeon).", "levels of the glass in our DFT code, once with HSE06 and twice with dielectric-dependent PBE0, 6 runs (98 atoms): 243 to 594 s each on 16 vCPUs (AMD EPYC, Intel Xeon).", "melt and quench of the insulator on the channel with PET-MAD, 10 runs (246 atoms): 672 to 1,440 s each on 16 vCPUs (AMD EPYC, Intel Xeon).", "r²SCAN relaxation of the stack in our DFT code, 10 runs (246 atoms): 361 to 1,304 s each on 16 vCPUs (AMD EPYC, Intel Xeon)."]}